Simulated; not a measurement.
{"formula": "Ag3PO4", "space_group": "P-43n", "property": "orbital make-up of the electronic states", "method": {"name": "r²SCAN, with Löwdin's projections of the states", "program": "our DFT code", "known_error": "In our tests on 61 crystals, our DFT code and VASP agreed within 0.05 eV on a centre and 1 point on a share nine times in ten, but another choice of orbitals often changes a share by 10 to 60% of itself, and typically moves a centre by 0.1 eV, or by 0.3 for an early metal's d and 0.7 for a metal's p."}, "notes": ["Our DFT code projects the states on free atoms' orbitals, made orthogonal by Löwdin's method, and our own script averages over energy, so counts and shares are approximate.", "A shell's centre is the mean energy of the middle 80% of its filled states, over all its element's atoms, and its marks are the means around their 10% and 90% points. Its count includes its share of the bonds, so a formally empty shell has one too.", "What a shell has below the lowest energy that is counted, as in the 2s bands of N, O and F, is left out, so its count can be short.", "Energies are from the valence-band top, and states are counted down to −12 eV. A shell may have gaps between its marks, so its centre is a mean and needn't be a level. Weight in a distant band can pull a mark far out, and the centre too.", "The shares of the highest filled and the lowest empty state are means over any states that are degenerate with them. Those within 0.3 eV can differ, since a flatter band nearby can outweigh that state.", "The remaining notes are on the crystal's structure and ground state.", "A real form can lie above another if it is made at high pressure or temperature. DFT can also misrank two forms, as r²SCAN puts rutile above anatase, and hcp Co above bcc.", "r²SCAN puts Cu's and Ag's filled d levels too high, so such a compound's gap is typically 0.8 to 1.5 eV too narrow, and can close."], "caution": "Some of these results are doubtful; see the notes after them.", "structure": {"cell": {"a": 6.019}, "sites": [["Ag", "6c", 0.25, 0.5, 0], ["P", "2a", 0, 0, 0], ["O", "8e", 0.1488, 0.1488, 0.1488]], "relaxed_in": "r²SCAN", "starting_structure": "a measured one from the Crystallography Open Database"}, "values": {"filled_shells": {"Ag 4d": {"electrons_per_atom": 9.9, "centre_eV": -2.26, "lower_mark_eV": -4.0, "upper_mark_eV": -1.0}, "P 3p": {"electrons_per_atom": 1.1, "centre_eV": -6.41, "lower_mark_eV": -7.0, "upper_mark_eV": -2.7}, "O 2p": {"electrons_per_atom": 5.1, "centre_eV": -4.32, "lower_mark_eV": -7.3, "upper_mark_eV": -1.0}}, "shares_within_0.3_eV_of_the_valence_band_top_percent": {"O 2p": 49, "Ag 4d": 49, "the rest": 2}, "shares_within_0.3_eV_of_the_conduction_band_bottom_percent": {"Ag 4d": 9, "O 2p": 5, "the rest": 86}, "shares_of_the_highest_filled_state_percent": {"O 2p": 53, "Ag 4d": 46, "the rest": 1}, "shares_of_the_lowest_empty_state_percent": {"Ag 4d": 9, "O 2p": 1, "the rest": 90}}, "ground_state": {"method": "r²SCAN", "program": "our DFT code", "energy_above_hull_meV_per_atom": 12, "magnetic_order": "none"}, "notes_on_the_results": {"notes": ["The rest of the states lies in shells that aren't named, such as most elements' outer s, or in no orbital, as between the atoms. At the conduction-band bottom it is so large that the named shells are a poor description. Most metals' empty p shells aren't projected on, so their neighbours' counts and shares take in part of that weight.", "The remaining notes are on the crystal's structure and ground state.", "The crystal lies 12 meV per atom above another structure of this formula, one built by analogy with a form of Ag₃VO₄, in space group C2/c."]}, "run_times": {"this_property": ["Our DFT code, r²SCAN single point with density of states (16 atoms, 5×5×5 k-mesh, 9×9×9 k-mesh for the density of states): 17 s on 16 vCPUs (AMD EPYC)."]}}